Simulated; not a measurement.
{"formula": "YOF", "space_group": "F-43m", "property": "piezoelectric response", "method": {"name": "r²SCAN, from the Berry phases and stresses of strained cells, the Born charges and the vibrations at Γ, at 0 K", "program": "dft", "known_error": "In our tests of r²SCAN on three crystals like wurtzite, d₃₃ was 2 to 20% from the measured one, and a soft crystal's coefficients, or those whose electrons' and atoms' parts largely cancel, can be much further off."}, "notes": ["The coefficients are the independent ones of one domain, in Voigt's notation, with x along a and y in the plane of a and b. e is for a held strain, and d for a free crystal.", "The remaining notes are on the crystal's structure and ground state.", "The gap in r²SCAN is typically 20 to 30% too narrow, by our tests."], "structure": {"cell": {"a": 5.382}, "sites": [["Y", "4a", 0, 0, 0], ["O", "4c", 0.25, 0.25, 0.25], ["F", "4d", 0.75, 0.75, 0.75]], "relaxed_in": "r²SCAN", "starting_structure": "a calculated one from the Materials Project"}, "values": {"largest_longitudinal_e_C_per_m2": 0.96, "largest_longitudinal_d_pC_per_N": 8.5, "largest_shear_d_pC_per_N": 14.7, "size_of_hydrostatic_d_pC_per_N": 0.0, "largest_longitudinal_g_mV_m_per_N": 65.1, "largest_thickness_coupling_k2_percent": 3.2, "largest_shear_thickness_coupling_k2_percent": 9.4, "largest_clamped_film_e31f_C_per_m2": 1.17, "largest_harvesting_figure_GPa": 11.1, "e_C_per_m2": {"e14": -0.83}, "d_pC_per_N": {"d14": -14.7}, "elastic_constants_GPa": {"C11": 304, "C12": 82.2, "C44": 56.3}}, "ground_state": {"method": "r²SCAN", "program": "dft", "energy_above_hull_meV_per_atom": 47, "magnetic_order": "none"}, "notes_on_the_results": {"notes": ["The longitudinal e is largest in size along [111], at −0.96 C/m². Of that, −0.30 comes from the electrons with the atoms held, and −0.66 from the atoms' shifts, to which the vibration at 268 cm⁻¹ (43% F, 29% O and 28% Y, by kinetic energy) gives −0.88.", "A plate's most nearly longitudinal thickness vibration has a coupling k² of up to 3.2%, with the plate's normal along [111]. Along it, the static permittivity with the cell held is 13.4, and the stiffness against stretching is 231 GPa. A shear thickness vibration's k² is up to 9.4%, with the normal along [110]. Its motion is along (x, y, z) = (0.00, 0.00, 1.00), with an e of 0.83 C/m² in size and a stiffness at zero field of 56.3 GPa. The static permittivity along that normal is 13.4.", "In a film that its substrate holds in the plane, the transverse coefficient e₃₁,f, which is the charge on its faces for a stretch in the plane, is up to 1.17 C/m² in size, with the film's normal along (x, y, z) = (0.41, 0.41, 0.82). With that normal, e₃₁,f is +1.17 C/m² for a stretch along (x, y, z) = (0.71, −0.71, 0.00), against +0.39 for one across that. Of the +1.17, +0.37 comes from the electrons with the atoms held, and +0.80 from the atoms' shifts, to which the vibration at 268 cm⁻¹ (43% F, 29% O and 28% Y, by kinetic energy) gives +1.08. The harvesting figure e₃₁,f²/ε is up to 11.1 GPa, with the normal along (x, y, z) = (0.41, 0.41, 0.82), where the film's relative permittivity is 14.0.", "In size, the largest longitudinal d is 8.5 pC/N, along [111]. The largest voltage coefficient g of a plate with electrodes on its faces, which is d over the free crystal's permittivity, both along its normal, is 65.1 mV m/N, along [111]. The largest shear coefficient of any cut is 14.7 pC/N in size, with the field along [001], and the shear in the plane normal to the field. The crystal isn't polar, so an equal pressure on all sides gives no polarisation.", "The remaining notes are on the crystal's structure and ground state.", "The crystal lies 47 meV per atom above another structure of this formula, a measured one (COD 2106385) in space group R-3m."]}, "run_times": {"this_property": ["r²SCAN DFPT Γ-point phonons, permittivity and Born charges with their ground state (3 atoms, 6×6×6 k-mesh, further k-points of its own for the field's response): 9 s on 4 vCPUs (AMD EPYC).", "r²SCAN single point with Berry-phase polarisation, 3 runs (3 atoms, 7×7×7 k-mesh): 2 to 6 s each on 4 vCPUs (AMD EPYC), summing to 11 s.", "Together these used 80 vCPU-seconds."]}}